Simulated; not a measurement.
{"formula": "SrGeO3", "space_group": "P2_12_12_1", "property": "phonon spectrum", "method": {"name": "harmonic phonons by finite displacements in r²SCAN", "program": "The DFT code for the forces and phonopy 4.13 for the interpolation, with our own scripts for the force constants and sums", "known_error": "In our tests of r²SCAN on insulators without moments, the highest optical frequency at Γ, without any longitudinal shift, was typically 1.3% from the measured one (91 crystals) and the entropy at 298 K 1.2% (62), with nine in ten within about 6 and 4%, but one soft polar mode was 30% too low."}, "notes": ["The force constants are from frozen waves at 8 distinct wavevectors, on a superlattice that is at least 8 Å across.", "The LO–TO splitting is from Born charges and ε∞ found by perturbation theory with r²SCAN.", "The optical frequencies at Γ are without the shift of the longitudinal modes.", "On a superlattice under 10 Å across the displacements may be off by 5% or more, since it has few of the long waves on which they rest.", "The sums over the modes are given whether or not the crystal survives to each temperature, and leave out anharmonicity and thermal expansion.", "An instability between the calculated wavevectors could be missed, as could a weak one to a uniform strain.", "The Debye temperature is that of a Debye spectrum with the same mean frequency, and can lie far from the usual one, which rests on the sound waves.", "The dispersion's lines are in the reciprocal axes of the conventional cell, and run from Γ up to the wave that doubles the primitive cell. A point with * is interpolated, which is least sure for the lowest branches, and can make a real mode imaginary. At ζ = 0 the longitudinal modes have their shift for that direction. On a superlattice under 10 Å across, a low mode with * can be off by half or more, as one was in our test of HfVGe.", "Wavevectors q are in the reciprocal axes of the conventional cell.", "The remaining notes are on the crystal's structure and ground state.", "The gap in r²SCAN is typically 20 to 30% too narrow, by our tests."], "caution": "The crystal's structure or ground state is in some doubt; see the notes after the results.", "values": {"has_imaginary_modes": false, "highest_frequency_cm-1": 854, "optical_frequencies_at_gamma_cm-1": [46, 50, 83, 90, 94, 98, 104, 110, 114, 114, 121, 127, 135, 146, 163, 163, 164, 201, 203, 210, 211, 215, 226, 227, 234, 275, 279, 284, 288, 293, 303, 313, 338, 341, 341, 347, 348, 351, 392, 401, 410, 493, 493, 594, 617, 685, 685, 736, 764, 781, 787, 787, 792, 794, 796, 810, 814], "highest_longitudinal_frequency_at_gamma_cm-1": 854, "frequencies_at_zone_boundary_cm-1": {"q = (0, 0, 1/2)": [30, 30, 33, 33, 62, 62, 94, 94, 98, 98, 108, 108, 116, 116, 140, 140, 160, 160, 171, 171, 204, 204, 209, 209, 219, 219, 232, 232, 280, 280, 287, 287, 298, 298, 340, 340, 346, 346, 347, 347, 382, 382, 408, 408, 493, 493, 617, 617, 685, 685, 764, 764, 783, 783, 792, 792, 800, 800, 822, 822], "q = (1/2, 1/2, 0)": [53, 53, 56, 56, 90, 90, 92, 92, 118, 118, 118, 118, 127, 127, 127, 127, 151, 151, 164, 164, 175, 175, 180, 180, 232, 232, 238, 238, 267, 267, 286, 286, 318, 318, 320, 320, 334, 334, 356, 356, 411, 411, 417, 417, 569, 569, 572, 572, 716, 716, 720, 720, 789, 789, 790, 790, 808, 808, 810, 810], "q = (1/2, 1/2, 1/2)": [53, 53, 53, 53, 90, 90, 90, 90, 117, 117, 117, 117, 132, 132, 132, 132, 156, 156, 156, 156, 176, 176, 176, 176, 234, 234, 234, 234, 278, 278, 278, 278, 318, 318, 318, 318, 345, 345, 345, 345, 414, 414, 414, 414, 570, 570, 570, 570, 718, 718, 718, 718, 789, 789, 789, 789, 809, 809, 809, 809], "q = (0, 1/2, 0)": [63, 63, 79, 79, 89, 89, 95, 95, 96, 96, 114, 114, 119, 119, 130, 130, 147, 147, 168, 168, 199, 199, 213, 213, 217, 217, 233, 233, 267, 267, 281, 281, 291, 291, 335, 335, 340, 340, 350, 350, 365, 365, 429, 429, 493, 493, 599, 599, 685, 685, 735, 735, 787, 787, 794, 794, 820, 820, 841, 841], "q = (0, 1/2, 1/2)": [73, 73, 79, 79, 80, 80, 90, 90, 100, 100, 113, 113, 124, 124, 127, 127, 152, 152, 161, 161, 199, 199, 214, 214, 218, 218, 233, 233, 267, 267, 280, 280, 292, 292, 334, 334, 341, 341, 350, 350, 366, 366, 429, 429, 493, 493, 599, 599, 685, 685, 735, 735, 789, 789, 792, 792, 819, 819, 841, 841], "q = (1/2, 0, 0)": [77, 77, 88, 88, 92, 92, 105, 105, 113, 113, 117, 117, 131, 131, 134, 134, 147, 147, 152, 152, 162, 162, 193, 193, 223, 223, 229, 229, 264, 264, 292, 292, 322, 322, 330, 330, 362, 362, 367, 367, 388, 388, 392, 392, 573, 573, 576, 576, 726, 726, 729, 729, 786, 786, 792, 792, 795, 795, 801, 801], "q = (1/2, 0, 1/2)": [79, 79, 86, 86, 92, 92, 100, 100, 117, 117, 117, 117, 133, 133, 135, 135, 147, 147, 151, 151, 171, 171, 178, 178, 223, 223, 227, 227, 277, 277, 284, 284, 322, 322, 330, 330, 364, 364, 364, 364, 389, 389, 392, 392, 575, 575, 575, 575, 726, 726, 729, 729, 786, 786, 791, 791, 796, 796, 800, 800]}, "dispersion_cm-1": {"(ζ, 0, 0)": {"ζ = 0": [0, 0, 0, 46, 50, 83, 90, 94, 99, 104, 110, 114, 121, 125, 127, 143, 146, 163, 163, 164, 201, 203, 210, 212, 215, 226, 227, 234, 275, 279, 288, 293, 303, 313, 313, 338, 341, 347, 348, 351, 392, 401, 410, 418, 493, 546, 594, 617, 685, 736, 737, 764, 781, 787, 787, 794, 796, 798, 810, 814], "ζ = 1/4*": [47, 58, 69, 72, 82, 84, 92, 101, 103, 106, 113, 117, 125, 133, 136, 145, 146, 154, 157, 159, 177, 179, 183, 204, 220, 228, 232, 236, 259, 277, 278, 298, 314, 317, 327, 329, 347, 350, 361, 368, 393, 399, 401, 406, 528, 558, 590, 604, 704, 730, 732, 750, 784, 785, 789, 793, 796, 797, 803, 809], "ζ = 1/2": [77, 77, 88, 88, 92, 92, 105, 105, 113, 113, 117, 117, 131, 131, 134, 134, 147, 147, 152, 152, 162, 162, 193, 193, 223, 223, 229, 229, 264, 264, 292, 292, 322, 322, 330, 330, 362, 362, 367, 367, 388, 388, 392, 392, 573, 573, 576, 576, 726, 726, 729, 729, 786, 786, 792, 792, 795, 795, 801, 801]}, "(0, ζ, 0)": {"ζ = 0": [0, 0, 0, 46, 50, 83, 94, 94, 98, 107, 110, 114, 115, 121, 127, 135, 163, 163, 164, 181, 201, 203, 211, 215, 224, 226, 227, 234, 275, 279, 284, 288, 293, 303, 313, 338, 341, 347, 348, 351, 352, 392, 410, 437, 493, 493, 594, 620, 685, 685, 736, 776, 787, 787, 793, 794, 796, 796, 814, 854], "ζ = 1/4*": [34, 45, 64, 66, 69, 82, 94, 95, 101, 102, 110, 115, 117, 126, 128, 137, 142, 149, 168, 175, 200, 210, 211, 212, 216, 222, 232, 235, 272, 273, 283, 289, 289, 294, 324, 338, 340, 343, 350, 350, 361, 369, 425, 433, 493, 493, 594, 611, 684, 685, 734, 752, 786, 787, 792, 795, 807, 817, 822, 850], "ζ = 1/2": [63, 63, 79, 79, 89, 89, 95, 95, 96, 96, 114, 114, 119, 119, 130, 130, 147, 147, 168, 168, 199, 199, 213, 213, 217, 217, 233, 233, 267, 267, 281, 281, 291, 291, 335, 335, 340, 340, 350, 350, 365, 365, 429, 429, 493, 493, 599, 599, 685, 685, 735, 735, 787, 787, 794, 794, 820, 820, 841, 841]}, "(0, 0, ζ)": {"ζ = 0": [0, 0, 0, 48, 50, 83, 90, 95, 98, 104, 110, 114, 115, 121, 135, 137, 146, 163, 164, 185, 201, 203, 210, 211, 215, 227, 227, 234, 279, 281, 284, 288, 293, 303, 338, 341, 341, 346, 347, 351, 372, 392, 401, 411, 493, 493, 617, 618, 685, 685, 764, 765, 781, 787, 789, 793, 794, 810, 814, 826], "ζ = 1/4*": [15, 17, 31, 42, 46, 85, 87, 96, 96, 101, 108, 110, 116, 119, 138, 139, 151, 162, 165, 181, 202, 206, 208, 211, 216, 224, 229, 233, 279, 281, 285, 287, 295, 302, 339, 340, 343, 346, 347, 349, 375, 388, 404, 410, 493, 493, 617, 618, 685, 685, 764, 765, 782, 785, 790, 792, 796, 806, 818, 825], "ζ = 1/2": [30, 30, 33, 33, 62, 62, 94, 94, 98, 98, 108, 108, 116, 116, 140, 140, 160, 160, 171, 171, 204, 204, 209, 209, 219, 219, 232, 232, 280, 280, 287, 287, 298, 298, 340, 340, 346, 346, 347, 347, 382, 382, 408, 408, 493, 493, 617, 617, 685, 685, 764, 764, 783, 783, 792, 792, 800, 800, 822, 822]}}, "density_of_states": {"bin_width_cm-1": 50, "percent_of_modes": [1, 12, 15, 10, 8, 7, 9, 7, 3, 1, 2, 4, 1, 1, 5, 8, 6, 0]}, "mean_frequency_cm-1": 346, "mean_frequency_by_element_cm-1": {"Sr": 124, "Ge": 290, "O": 439}, "debye_temperature_of_the_mean_frequency_K": 665, "widest_gap_cm-1": 64, "branch_groups": [{"branches": 28, "range_cm-1": [0, 240], "kinetic_energy_percent": {"Sr": 42, "O": 33, "Ge": 26}}, {"branches": 16, "range_cm-1": [254, 437], "kinetic_energy_percent": {"O": 82, "Ge": 16}}, {"branches": 4, "range_cm-1": [493, 620], "kinetic_energy_percent": {"O": 81, "Ge": 18}}, {"branches": 12, "range_cm-1": [684, 854], "kinetic_energy_percent": {"O": 87, "Ge": 13}}], "zero_point_energy_meV_per_atom": 64.4, "vibrational_free_energy_meV_per_atom": {"50 K": 64, "100 K": 62, "200 K": 50, "298 K": 30, "600 K": -67, "1000 K": -251}, "vibrational_entropy_J_per_K_mol_atoms": {"50 K": 2.2, "100 K": 7.0, "200 K": 15.9, "298 K": 22.9, "600 K": 37.8, "1000 K": 49.9}, "isochoric_heat_capacity_J_per_K_mol_atoms": {"50 K": 4.4, "100 K": 9.7, "200 K": 15.9, "298 K": 19.2, "600 K": 23.0, "1000 K": 24.2}, "isochoric_specific_heat_at_298_K_J_per_g_K": 0.461, "mean_on_site_force_constant_N_per_m": {"Sr": 98, "Ge": 583, "O": 238}, "rms_displacement_along_one_axis_at_298_K_Å": {"Sr": 0.1, "Ge": 0.084, "O": 0.108}, "rms_displacement_along_one_axis_at_0_K_Å": {"Sr": 0.043, "Ge": 0.038, "O": 0.061}, "rms_displacement_by_axis_at_298_K_Å": {"Sr": {"a": 0.096, "b": 0.105, "c": 0.097}, "Ge": {"a": 0.086, "b": 0.083, "c": 0.081}, "O": {"a": 0.104, "b": 0.11, "c": 0.109}}}, "structure": {"cell": {"a": 4.379, "b": 5.532, "c": 12.379}, "sites": [["Sr", "4a", 0.2186, 0.1742, 0.3635], ["Ge", "4a", 0.1769, 0.8152, 0.5806], ["O", "4a", 0.2292, 0.2841, 0.9453], ["O", "4a", 0.2308, 0.1236, 0.585], ["O", "4a", 0.2523, 0.3805, 0.1855]], "relaxed_in": "r²SCAN", "starting_structure": "a guess, made by putting other elements into another crystal's structure, and relaxing or resizing it with learned potentials"}, "ground_state": {"method": "r²SCAN", "program": "dft", "energy_above_hull_meV_per_atom": 38, "magnetic_order": "none"}, "notes_on_the_results": {"notes": ["The zone's boundary is listed only where a wave doubles the cell. The softest mode there has 40% of its kinetic energy on Sr, 36% on Ge and 23% on O, and moves the atoms mostly along b.", "The remaining notes are on the crystal's structure and ground state.", "The crystal lies 38 meV per atom above another structure of this formula, a measured one (COD 1530475) in space group P-1."]}, "run_times": {"this_property": ["r²SCAN single point, 31 runs (20 atoms, 48 k-points): 23 to 30 s each on 4 vCPUs, summing to 14 min.", "r²SCAN single point, 105 runs (40 atoms, 24 k-points): 13 to 27 s each on 16 vCPUs (AMD EPYC), summing to 31 min.", "r²SCAN DFPT permittivity and Born charges with their ground state (20 atoms, 32 k-points, further k-points of its own for the field's response): 28 s on 16 vCPUs (AMD EPYC).", "phonopy, phonon spectrum and thermal properties from given force constants (20 atoms): 4 s on 4 vCPUs (AMD EPYC).", "phonopy, phonon density of states from given force constants (20 atoms): 2 s on 4 vCPUs (AMD EPYC).", "phonopy, phonon dispersion from given force constants (20 atoms): 2 s on 4 vCPUs (AMD EPYC).", "Together these used 9.3 vCPU-hours."]}}